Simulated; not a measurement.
{"formula": "BaAg8Se6", "space_group": "R-3", "property": "plasma frequency and Fermi velocity", "method": {"name": "r²SCAN+rVV10", "program": "The DFT code and BoltzTraP2 26.3.1", "known_error": "In our tests on 28 metals, its plasma frequencies missed the measured ones by 13% in the median and were mostly too high, most of all in the magnets Fe and FeSn, at 1.7 and 2.6 times the measured."}, "notes": ["BoltzTraP2 interpolated the bands from 270 irreducible k-points. The sums over the Fermi surface are at 300 K, without spin–orbit coupling. The plasma frequency is Drude's, unscreened. All electrons are taken to have one mean free path λ, which isn't calculated. Correlations that make electrons heavier are left out."], "structure": {"cell": {"a": 7.324, "c": 23.725}, "sites": [["Ag", "6c", 0, 0, 0.4218], ["Ag", "18f", 0.036, 0.2575, 0.1402], ["Ba", "3a", 0, 0, 0], ["Se", "18f", -0.0024, 0.705, 0.7483]], "relaxed_in": "r²SCAN+rVV10", "starting_structure": "a calculated one from the Alexandria database"}, "values": {"plasma_frequency_eV": 2.03, "rms_fermi_velocity_1e5_m_per_s": 2.26, "resistivity_times_mean_free_path_1e-16_ohm_m2": 29.9, "lowest_plasma_frequency_eV": 0.89, "highest_plasma_frequency_eV": 2.41, "resistivity_times_mean_free_path_along_best_axis_1e-16_ohm_m2": 21.8, "resistivity_times_mean_free_path_along_worst_axis_1e-16_ohm_m2": 116}, "ground_state": {"method": "r²SCAN+rVV10", "program": "dft", "energy_above_hull_meV_per_atom": 109, "magnetic_order": "none"}, "notes_on_the_results": {"notes": ["The plasma frequency is 2.41 eV in the ab plane and 0.89 along c, with a root mean square of 2.03. On their own k-mesh, these sums have 0.76 states per eV and atom at the Fermi level.", "The resistivity times λ is 21.8 × 10⁻¹⁶ Ω m² in the ab plane and 116 along c, with a harmonic mean of 29.9.", "The remaining notes are on the crystal's structure and ground state.", "The ground state's Fermi level lies about 0.5 eV below a gap of about 0.8 eV, with 2 holes between them for every 15 atoms."]}, "run_times": {"this_property": ["r²SCAN+rVV10 single point with band energies, 5 runs (15 atoms, 162 k-points): from 21 s (bands at 36 k-points) to 59 s (bands at 320 k-points) on 16 vCPUs (Intel Xeon), summing to 3.8 min.", "BoltzTraP2, band interpolation and Boltzmann transport, 3 runs (15 atoms, 5 bands): from 3 s (36 irreducible k-points) to 4 s (270 irreducible k-points) on 4 vCPUs (AMD EPYC), summing to 10 s.", "Together these used 61 vCPU-minutes."]}}